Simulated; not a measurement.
{"subject": "A step of wet etching: the Si–Si bond of SiH–Si at a corner of a ten-atom cage cut from silicon and capped with H, as on a (111) face, attacked in water by water, with 3 further water molecules", "context": "The cluster is a free molecule that stands for one site of silicon, with no lattice to hold it. The etchant is met in rinses and every aqueous bath. Clusters and etchants are crossed systematically, so this needn't be a workable etch, and one step's rate isn't a film's etch rate.", "cluster_smiles": "[SiH2]1[SiH]2[SiH2][SiH]3[SiH2][SiH]1[SiH2][SiH:1]([SiH2]2)[SiH2:2]3", "etchant_smiles": "[OH2:3]", "numbered_atoms": "1 is the centre, 2 leaves it, and 3 or an atom like it attacks. Protons on N, O, S and halogens are free to move, so the names are of the starting forms.", "total_charge": 0, "method": {"search": "A learned potential (OrbMol-v2), with a correction for the solvent that we fitted to DFT, searched at random for the complexes, intermediates and saddles, with protons passing directly or by way of the other molecules. It kept only paths on which the named etchant breaks the named bond, though a water may bind the centre too, and which leave the cluster's other bonds whole. So an attack by another of the molecules, on another bond or on a capping group may be faster. Most of that search ran on a quicker network that we taught to copy the potential, which then refined the lowest. All structures are closed shells, so no path by way of radicals, or of the solid's own electrons and holes, was searched.", "structures_and_vibrations": "B3LYP-D4 in PySCF, in a C-PCM continuum of water with SMD's radii (but at least 2 Å for metals), then converged the lowest candidates, followed each saddle downhill to both its ends by relaxations in short steps, and gave the vibrations, by differences of its forces. Its basis is def2-SVP on H to F, and def2-TZVP on heavier atoms without the main groups' f functions, with diffuse functions on N, chalcogens and halogens. Every structure, vibration and energy here is from DFT or beyond. ", "energies": "Final energies are single points by PySCF, in the def2-TZVPD basis with density fitting, in SMD's continuum of water at 25 °C, with SMD18's radii for Br and I and at least 2 Å for each metal. Elements past Kr have def2's scalar-relativistic core potentials, and there is no other relativity, no spin–orbit coupling and no counterpoise correction. The second continuum is C-PCM, with 1.2 times the van der Waals radii (1.32 Å for H, and at least 2.4 Å for metals) and no surface tensions. The values in a vacuum are on the same structures. There most ions with two or more negative charges don't bind their last electrons, which only the basis holds in. CCSD(T) is a composite estimate of its basis limit in a vacuum, with ωB97M-V's solvation energy added: Hartree–Fock in quadruple zeta, MP2's correlation extrapolated from triple and quadruple zeta (both by PySCF), and Psi4's DLPNO-CCSD(T) less its local MP2 in triple zeta, with its normal cut-offs, but for a tight one on pairs and looser ones on triples. The bases are jun-cc-pV(n+d)Z for H, B to F and Al to Cl, cc-pwCVnZ for the d block, and aug-cc-pwCVnZ less its highest diffuse shell for the heavier p block, with core potentials from Cu on. The d block's outer cores and the heavier p block's d shells are correlated, and other cores are frozen. On 14 small reactions of ours, the local approximation was 0.014 eV (0.6% of their mean size) from canonical CCSD(T) on average, and at most 0.04 eV (3%), and bound every complex a little too weakly.", "charges_and_bond_orders": "Charges, Wiberg's bond orders (both in intrinsic atomic orbitals) and frontier levels are ωB97M-V's in SMD. Atoms are numbered by their lines in that point's own structure, and angles are in degrees.", "free_energies": "A free energy adds to each method's energy the zero-point and thermal terms of a rigid rotor and harmonic oscillator, with Grimme's free-rotor entropy for soft modes, at 1 mol/L. Each state is the lowest arrangement that was found for it, with no symmetry number or entropy of conformers, so values are for one bond. Changes of conformer and of hydrogen bonds, the moves of protons away from an intermediate's centre or within the reactants' and products' complexes, and a metal's uptake of water are all taken to be fast.", "barriers_and_rates": "The barrier is the largest rise in free energy along the path, from the separate reactants, their complex, or any intermediate that is reached before that rise's top. B3LYP-D4, with estimated thermal terms, judges which minima off the path are so reached. But where such a minimum seemed deep enough to raise the barrier, and its way in lay within about 30 kJ/mol of that top, ωB97M-V at 25 °C settles it for all methods. Every method's barrier is along the path that is lowest by ωB97M-V, which needn't be its own lowest. Rates are Eyring's, with no tunnelling or recrossing. The continuum is that of pure water at 25 °C at every temperature, which is a rough stand-in for a hot or concentrated bath, and its own entropy is counted in the energy. Bringing molecules together costs a gas's entropy here, so a barrier from the separate reactants probably grows too fast with temperature, by roughly 15 kJ/mol in 100 K, and these rates give no reliable activation energy."}, "known_errors": "These calculations missed their check against measurements, in every method. On 31 measured rates of molecules in water, ωB97M-V's barriers are 13 kJ/mol (17%) off on average, which is over a hundredfold in rate. It orders 49 of 53 clearly different pairs of molecules' rates rightly, but its differences are about as far off as the measured ones are large. Against 19 etch rates of Si, Ge and their compounds, each taken as one site's barrier, it's 27 kJ/mol (30%) off, and orders only 16 of 21 clear pairs rightly, so it doesn't predict selectivities. Its 22 activation energies are 30 kJ/mol (51%) too low on average. No molecule tested an oxidation, fluoride's attack on Si, or any bond of Si or Ge but Si–O, and nothing tested HfO₂, ZrO₂, a low-k film or any III–V compound but AlN. For Si–Si and Si–H bonds, ωB97M-V's barriers are 4 kJ/mol (5%) off on average against five etch rates of silicon, in baths with no oxidant. In our own tests, three new searches in place of the one, with an earlier and less thorough way of following them up, moved 102 barriers by 4 kJ/mol (6%) on average, 13 of them by over 10, and by at most 26. Converging and vibrating the structures again in a triple-zeta basis on every atom moved 21 smaller cases' barriers by 1.2 kJ/mol (1.4%) on average, and by at most 4. The forces leave out the grid's response. Adding it, on a finer grid, moved 34 structures' free energies by 0.3 kJ/mol on average (0.4% of a typical barrier), and by at most 3.", "separate_reactants": {"about": "The zero of every level is the cluster alone at 1 mol/L, and the etchant together with its waters at 13.8 mol/L, which is pure water's 55.3 shared among such clusters, each in the continuum.", "cluster": {"centre": "Si8", "centre's_charge": 0.03, "centre's_neighbours": [{"atoms": "Si8–Si10", "group": "SiH₂(Si), which leaves", "length_ang": 2.347, "bond_order": 0.99, "charge": 0.24}, {"atoms": "Si8–Si7", "group": "SiH₂(Si)", "length_ang": 2.347, "bond_order": 0.99, "charge": 0.24, "angle_from_the_leaving_atom": 109}, {"atoms": "Si8–Si9", "group": "SiH₂(Si)", "length_ang": 2.347, "bond_order": 0.99, "charge": 0.24, "angle_from_the_leaving_atom": 109}, {"atoms": "Si8–H22", "group": "H", "length_ang": 1.492, "bond_order": 0.96, "charge": -0.08, "angle_from_the_leaving_atom": 110}], "highest_filled_eV": -9.508, "lowest_empty_eV": 0.382}, "etchant_with_its_waters": {"molecules": "4 H₂O", "highest_filled_eV": -11.552}}, "mechanism": "associative: the centre takes a new group, and the bond breaks afterwards", "lowest_path_found": [{"point": "the reactants' complex", "molecules": "Si₁₀H₁₆ + 4 H₂O", "free_energy_at_25_C_kJ_per_mol": {"ωB97M-V": 21.2, "PBE0-D3(BJ)": 19.8, "r²SCAN-D4": 21.4, "LC-ωPBE-D3(BJ)": 19.9, "ωB97M-V in C-PCM": 29.8}, "energy_without_thermal_terms_by_ωB97M-V_kJ_per_mol": -21.9, "centre": "Si8", "centre's_charge": 0.03, "centre's_neighbours": [{"atoms": "Si8–Si10", "group": "SiH₂(Si), which leaves", "length_ang": 2.348, "bond_order": 0.99, "charge": 0.24}, {"atoms": "Si8–Si7", "group": "SiH₂(Si)", "length_ang": 2.347, "bond_order": 0.99, "charge": 0.24, "angle_from_the_leaving_atom": 109}, {"atoms": "Si8–Si9", "group": "SiH₂(Si)", "length_ang": 2.346, "bond_order": 0.99, "charge": 0.24, "angle_from_the_leaving_atom": 108}, {"atoms": "Si8–H26", "group": "H", "length_ang": 1.492, "bond_order": 0.96, "charge": -0.08, "angle_from_the_leaving_atom": 110}]}, {"point": "saddle 1", "what": "Between the two ends of its descents, Si8–O11 forms, H32 moves from O11 to O13 and H36 moves from O13 to O14.", "unstable_mode_per_cm": "394i", "that_mode_mostly_changes": ["O13–H36", "O14–H36"], "free_energy_at_25_C_kJ_per_mol": {"ωB97M-V": 116.2, "PBE0-D3(BJ)": 108.5, "r²SCAN-D4": 103.4, "LC-ωPBE-D3(BJ)": 122.9, "ωB97M-V in C-PCM": 127.5}, "energy_without_thermal_terms_by_ωB97M-V_kJ_per_mol": 69.2, "note": "By ωB97M-V, with the thermal terms, it lies under a neighbouring minimum, and so is no barrier from that side.", "centre": "Si8", "centre's_charge": 0.41, "centre's_neighbours": [{"atoms": "Si8–Si10", "group": "SiH₂(Si), which leaves", "length_ang": 2.348, "bond_order": 0.96, "charge": 0.19}, {"atoms": "Si8–Si7", "group": "SiH₂(Si)", "length_ang": 2.349, "bond_order": 0.96, "charge": 0.19, "angle_from_the_leaving_atom": 123}, {"atoms": "Si8–Si9", "group": "SiH₂(Si)", "length_ang": 2.579, "bond_order": 0.68, "charge": -0.0, "angle_from_the_leaving_atom": 89}, {"atoms": "Si8–O11", "group": "OH", "length_ang": 1.886, "bond_order": 0.38, "charge": -0.85, "hydrogen_bonds_accepted": 2, "angle_from_the_leaving_atom": 92}, {"atoms": "Si8–H26", "group": "H", "length_ang": 1.497, "bond_order": 0.89, "charge": -0.15, "angle_from_the_leaving_atom": 119}], "other_changing_bonds": [{"atoms": "O11–H32", "length_ang": 1.566, "bond_order": 0.18}, {"atoms": "O13–H32", "length_ang": 1.025, "bond_order": 0.66}, {"atoms": "O13–H36", "length_ang": 1.272, "bond_order": 0.36}, {"atoms": "O14–H36", "length_ang": 1.155, "bond_order": 0.47}], "other_imaginary_modes_counted_as_real_per_cm": ["26i"]}, {"point": "intermediate 1", "what": "an adduct", "molecules": "Si₁₀H₁₇O⁻ + H₃O⁺ + 2 H₂O", "free_energy_at_25_C_kJ_per_mol": {"ωB97M-V": 117.9, "PBE0-D3(BJ)": 111.3, "r²SCAN-D4": 106.6, "LC-ωPBE-D3(BJ)": 125.9, "ωB97M-V in C-PCM": 129.9}, "energy_without_thermal_terms_by_ωB97M-V_kJ_per_mol": 67.8, "centre": "Si8", "centre's_charge": 0.42, "centre's_neighbours": [{"atoms": "Si8–Si10", "group": "SiH₂(Si), which leaves", "length_ang": 2.348, "bond_order": 0.96, "charge": 0.19}, {"atoms": "Si8–Si7", "group": "SiH₂(Si)", "length_ang": 2.349, "bond_order": 0.95, "charge": 0.19, "angle_from_the_leaving_atom": 123}, {"atoms": "Si8–Si9", "group": "SiH₂(Si)", "length_ang": 2.599, "bond_order": 0.66, "charge": -0.01, "angle_from_the_leaving_atom": 88}, {"atoms": "Si8–O11", "group": "OH", "length_ang": 1.87, "bond_order": 0.39, "charge": -0.86, "hydrogen_bonds_accepted": 2, "angle_from_the_leaving_atom": 93}, {"atoms": "Si8–H26", "group": "H", "length_ang": 1.497, "bond_order": 0.89, "charge": -0.15, "angle_from_the_leaving_atom": 119}]}, {"point": "saddle 2", "what": "Between the two ends of its descents, Si8–Si10 breaks.", "unstable_mode_per_cm": "111i", "that_mode_mostly_changes": ["Si8–Si10"], "free_energy_at_25_C_kJ_per_mol": {"ωB97M-V": 139.7, "PBE0-D3(BJ)": 131.2, "r²SCAN-D4": 127.1, "LC-ωPBE-D3(BJ)": 151.5, "ωB97M-V in C-PCM": 151.5}, "energy_without_thermal_terms_by_ωB97M-V_kJ_per_mol": 95.6, "centre": "Si8", "centre's_charge": 0.53, "centre's_neighbours": [{"atoms": "Si8–Si10", "group": "SiH₂(Si), which leaves", "length_ang": 2.669, "bond_order": 0.56, "charge": -0.09}, {"atoms": "Si8–Si7", "group": "SiH₂(Si)", "length_ang": 2.356, "bond_order": 0.94, "charge": 0.19, "angle_from_the_leaving_atom": 92}, {"atoms": "Si8–Si9", "group": "SiH₂(Si)", "length_ang": 2.358, "bond_order": 0.94, "charge": 0.17, "angle_from_the_leaving_atom": 90}, {"atoms": "Si8–O11", "group": "OH", "length_ang": 1.754, "bond_order": 0.59, "charge": -0.83, "hydrogen_bonds_accepted": 1, "angle_from_the_leaving_atom": 85}, {"atoms": "Si8–H26", "group": "H", "length_ang": 1.56, "bond_order": 0.68, "charge": -0.27, "angle_from_the_leaving_atom": 170}], "other_imaginary_modes_counted_as_real_per_cm": ["9i"]}, {"point": "intermediate 2", "what": "an intermediate with the bond broken and a new group on the centre", "molecules": "Si₁₀H₁₇O⁻ + H₃O⁺ + 2 H₂O", "free_energy_at_25_C_kJ_per_mol": {"ωB97M-V": 131.2, "PBE0-D3(BJ)": 127.9, "r²SCAN-D4": 123.1, "LC-ωPBE-D3(BJ)": 150.0, "ωB97M-V in C-PCM": 143.9}, "energy_without_thermal_terms_by_ωB97M-V_kJ_per_mol": 89.4, "centre": "Si8", "centre's_charge": 0.69, "centre's_neighbours": [{"atoms": "Si8–Si10", "group": "SiH₂(Si), which leaves", "length_ang": 4.19, "bond_order": 0, "charge": -0.26}, {"atoms": "Si8–Si7", "group": "SiH₂(Si)", "length_ang": 2.363, "bond_order": 0.96, "charge": 0.18, "angle_from_the_leaving_atom": 77}, {"atoms": "Si8–Si9", "group": "SiH₂(Si)", "length_ang": 2.351, "bond_order": 0.95, "charge": 0.18, "angle_from_the_leaving_atom": 106}, {"atoms": "Si8–O13", "group": "OH", "length_ang": 1.676, "bond_order": 0.73, "charge": -0.87, "hydrogen_bonds_accepted": 1, "angle_from_the_leaving_atom": 42}, {"atoms": "Si8–H26", "group": "H", "length_ang": 1.491, "bond_order": 0.92, "charge": -0.14, "angle_from_the_leaving_atom": 140}], "imaginary_modes_counted_as_real_per_cm": ["18i"]}, {"point": "saddle 3", "what": "Between the two ends of its descents, H35 moves from O13 to Si10 and H36 moves from O14 to O13.", "unstable_mode_per_cm": "947i", "that_mode_mostly_changes": ["O13–H35", "Si10–H35"], "free_energy_at_25_C_kJ_per_mol": {"ωB97M-V": 128.2, "PBE0-D3(BJ)": 121.5, "r²SCAN-D4": 110.1, "LC-ωPBE-D3(BJ)": 141.2, "ωB97M-V in C-PCM": 139.4}, "energy_without_thermal_terms_by_ωB97M-V_kJ_per_mol": 101.0, "note": "By ωB97M-V, with the thermal terms, it lies under a neighbouring minimum, and so is no barrier from that side.", "centre": "Si8", "centre's_charge": 0.7, "centre's_neighbours": [{"atoms": "Si8–Si10", "group": "SiH₂(Si), which leaves", "length_ang": 4.11, "bond_order": 0, "charge": -0.1}, {"atoms": "Si8–Si7", "group": "SiH₂(Si)", "length_ang": 2.366, "bond_order": 0.96, "charge": 0.18, "angle_from_the_leaving_atom": 82}, {"atoms": "Si8–Si9", "group": "SiH₂(Si)", "length_ang": 2.359, "bond_order": 0.94, "charge": 0.17, "angle_from_the_leaving_atom": 100}, {"atoms": "Si8–O13", "group": "OH", "length_ang": 1.659, "bond_order": 0.77, "charge": -0.91, "hydrogen_bonds_accepted": 1, "angle_from_the_leaving_atom": 41}, {"atoms": "Si8–H26", "group": "H", "length_ang": 1.494, "bond_order": 0.92, "charge": -0.14, "angle_from_the_leaving_atom": 146}], "other_changing_bonds": [{"atoms": "Si10–H35", "length_ang": 1.862, "bond_order": 0.5}, {"atoms": "O13–H35", "length_ang": 1.208, "bond_order": 0.41}, {"atoms": "O13–H36", "length_ang": 1.405, "bond_order": 0.26}, {"atoms": "O14–H36", "length_ang": 1.072, "bond_order": 0.57}], "other_imaginary_modes_counted_as_real_per_cm": ["14i"]}, {"point": "the products' complex", "molecules": "Si₁₀H₁₈O + 3 H₂O", "free_energy_at_25_C_kJ_per_mol": {"ωB97M-V": -21.0, "PBE0-D3(BJ)": 0.4, "r²SCAN-D4": -14.3, "LC-ωPBE-D3(BJ)": -6.0, "ωB97M-V in C-PCM": -17.5}, "energy_without_thermal_terms_by_ωB97M-V_kJ_per_mol": -61.5, "centre": "Si8", "centre's_charge": 0.69, "centre's_neighbours": [{"atoms": "Si8–Si10", "group": "SiH₃(Si), which leaves", "length_ang": 5.784, "bond_order": 0, "charge": 0.42}, {"atoms": "Si8–Si7", "group": "SiH₂(Si)", "length_ang": 2.35, "bond_order": 0.96, "charge": 0.19}, {"atoms": "Si8–Si9", "group": "SiH₂(Si)", "length_ang": 2.344, "bond_order": 0.97, "charge": 0.21}, {"atoms": "Si8–O11", "group": "OH", "length_ang": 1.67, "bond_order": 0.74, "charge": -0.89, "hydrogen_bonds_accepted": 1}, {"atoms": "Si8–H26", "group": "H", "length_ang": 1.492, "bond_order": 0.91, "charge": -0.14}]}], "barrier": {"at_25_C_kJ_per_mol": {"ωB97M-V": 139.7, "PBE0-D3(BJ)": 131.2, "r²SCAN-D4": 127.1, "LC-ωPBE-D3(BJ)": 151.5, "ωB97M-V in C-PCM": 151.5}, "range_over_the_methods_kJ_per_mol": 24.4, "that_range_as_percent_of_ωB97M-V's_barrier": 17, "by_ωB97M-V_it_runs": "from the separate reactants to saddle 2", "its_parts_by_ωB97M-V_kJ_per_mol": {"energy_in_a_vacuum": 136.1, "the_continuum": -40.5, "zero_point_energy": -0.2, "thermal_enthalpy": -0.1, "minus_T_times_entropy": 44.4}, "the_same_rise_by_the_structures'_B3LYP-D4_kJ_per_mol": 156.3}, "rates": [{"celsius": 25, "barrier_by_ωB97M-V_kJ_per_mol": 139.7, "log10_of_the_rate_per_second_in_pure_water": {"ωB97M-V": -11.7, "PBE0-D3(BJ)": -10.2, "r²SCAN-D4": -9.5, "LC-ωPBE-D3(BJ)": -13.7, "ωB97M-V in C-PCM": -13.8}}, {"celsius": 80, "barrier_by_ωB97M-V_kJ_per_mol": 148.8, "log10_of_the_rate_per_second_in_pure_water": {"ωB97M-V": -9.1, "PBE0-D3(BJ)": -7.9, "r²SCAN-D4": -7.3, "LC-ωPBE-D3(BJ)": -10.9, "ωB97M-V in C-PCM": -10.9}}, {"celsius": 160, "barrier_by_ωB97M-V_kJ_per_mol": 162.2, "log10_of_the_rate_per_second_in_pure_water": {"ωB97M-V": -6.6, "PBE0-D3(BJ)": -5.6, "r²SCAN-D4": -5.1, "LC-ωPBE-D3(BJ)": -8.0, "ωB97M-V in C-PCM": -8.0}}], "net_reaction": {"about": "That bond's reaction with the neutral reagent, between separate molecules in the continuum with no explicit water, each at 1 mol/L but for water, which is pure. Against eight measured equilibria, ωB97M-V's net reactions are 28 kJ/mol (109%) too favourable for the four in which HF replaces a borate's OH, and 6 (47%) off on average for the rest.", "smiles": "O + [SiH2]1[SiH]2[SiH2][SiH]3[SiH2][SiH]1[SiH2][SiH]([SiH2]2)[SiH2]3 >> O[SiH]1[SiH2][SiH]2[SiH2][SiH]([SiH3])[SiH2][SiH]([SiH2]1)[SiH2]2", "free_energy_at_25_C_kJ_per_mol": {"ωB97M-V": -21.1, "PBE0-D3(BJ)": -3.4, "r²SCAN-D4": -17.6, "LC-ωPBE-D3(BJ)": -3.9, "CCSD(T)": -12.3, "ωB97M-V in C-PCM": -22.0}, "energy_without_thermal_terms_by_ωB97M-V_kJ_per_mol": -39.2}, "other_saddles_or_held_points": {"about": "These are the structures' own B3LYP-D4 energies, with no thermal terms, above the reactants' complex. None is on the paths above.", "list": [{"between": ["the reactants' complex", "intermediate 2"], "is_a_saddle": true, "energy_kJ_per_mol": 129.7, "changing_bonds_ang": ["Si–Si 2.89", "O–H 1.16", "O–H 1.26"]}, {"between": ["intermediate 2", "an intermediate with the bond broken and a new group on the centre"], "is_a_saddle": true, "energy_kJ_per_mol": 130.8, "changing_bonds_ang": ["O–H 1.32", "O–H 1.12"]}, {"between": ["the reactants' complex", "the products' complex"], "is_a_saddle": true, "energy_kJ_per_mol": 139.7, "changing_bonds_ang": ["Si–Si 3.80", "Si–H 2.54", "O–H 1.43", "O–H 1.07"]}]}, "starts_in_the_search": 8977, "series": ["A bond at a corner of a ten-atom cage cut from silicon and capped with H, as on a (111) face, in which what changes is the centre's groups", "Si–Si bonds of a centre with H in cages cut from silicon, in which what changes is the site", "MH–M′ in a ten-atom cage, as on a (111) face, in which what changes is the elements", "SiH–Si at a corner of a ten-atom cage cut from silicon and capped with H, as on a (111) face with each etchant"], "structures_ang": {"the separate cluster": ["Si 2.608 -0.470 -0.555", "Si 1.339 -1.629 1.045", "Si -0.480 -2.666 -0.016", "Si -1.821 -1.046 -1.058", "Si -0.543 0.114 -2.649", "Si 1.279 1.159 -1.601", "Si 0.479 2.664 0.014", "Si -0.793 1.516 1.619", "Si 0.545 -0.113 2.651", "Si -2.605 0.468 0.556", "H 3.126 -1.426 -1.574", "H 3.776 0.179 0.103", "H 2.189 -2.660 1.708", "H -1.287 -3.418 0.986", "H 0.016 -3.638 -1.030", "H -2.979 -1.706 -1.727", "H -0.052 -0.833 -3.688", "H -1.392 1.138 -3.322", "H 2.089 1.896 -2.615", "H -0.364 3.701 -0.643", "H 1.624 3.352 0.674", "H -1.299 2.478 2.642", "H -0.253 -0.840 3.678", "H 1.694 0.539 3.339", "H -3.433 -0.253 1.562", "H -3.466 1.494 -0.097"], "the reactants' complex": ["Si 0.696 0.487 2.337", "Si -0.297 -1.510 1.605", "Si -2.518 -1.588 2.361", "Si -3.713 0.240 1.500", "Si -2.708 2.229 2.239", "Si -0.488 2.326 1.484", "Si -0.481 2.262 -0.863", "Si -1.448 0.258 -1.609", "Si -0.289 -1.588 -0.740", "Si -3.667 0.171 -0.847", "O 3.529 1.013 -0.811", "O 3.888 -1.580 0.039", "O 2.576 0.114 -3.221", "O 3.559 -2.378 -2.581", "H 2.114 0.546 1.885", "H 0.690 0.535 3.826", "H 0.461 -2.676 2.147", "H -3.155 -2.861 1.921", "H -2.549 -1.553 3.850", "H -5.126 0.185 1.976", "H -3.468 3.401 1.720", "H -2.740 2.287 3.727", "H 0.147 3.592 1.952", "H -1.262 3.416 -1.392", "H 0.913 2.386 -1.370", "H -1.427 0.212 -3.100", "H -0.956 -2.842 -1.193", "H 1.107 -1.605 -1.244", "H -4.316 -1.083 -1.324", "H -4.439 1.321 -1.396", "H 2.873 1.471 -0.264", "H 2.889 0.541 -2.383", "H 3.143 -1.898 0.570", "H 3.637 0.121 -0.395", "H 3.048 0.574 -3.931", "H 3.176 -1.525 -2.907", "H 3.747 -1.968 -0.861", "H 2.854 -3.032 -2.703"], "saddle 1": ["Si -0.243 1.030 4.081", "Si -1.489 -0.852 3.446", "Si 0.100 -2.498 2.939", "Si 1.228 -1.820 0.997", "Si 2.368 0.186 1.410", "Si 0.878 1.823 2.178", "Si -0.700 2.351 0.515", "Si -1.481 0.485 -0.679", "Si -2.659 -0.338 1.464", "Si -0.307 -1.546 -0.764", "O -0.763 1.057 -2.326", "O 1.908 1.172 -2.611", "O -0.698 -0.377 -4.474", "O 1.720 -0.495 -4.543", "H 0.731 0.718 5.167", "H -1.133 2.112 4.592", "H -2.308 -1.308 4.614", "H -0.557 -3.811 2.673", "H 1.068 -2.713 4.054", "H 2.222 -2.862 0.598", "H 3.032 0.653 0.156", "H 3.452 -0.035 2.411", "H 1.650 3.056 2.521", "H -1.846 3.019 1.202", "H -0.085 3.400 -0.358", "H -2.876 0.546 -1.219", "H -3.476 -1.578 1.206", "H -3.707 0.649 1.912", "H -1.287 -2.669 -0.671", "H 0.450 -1.774 -2.032", "H -1.112 1.922 -2.598", "H -0.814 0.165 -3.612", "H 2.341 0.845 -1.806", "H 0.929 1.178 -2.412", "H -1.096 -1.249 -4.312", "H 0.565 -0.491 -4.575", "H 1.932 0.161 -3.779", "H 2.068 -0.110 -5.366"], "intermediate 1": ["Si -0.239 1.025 4.093", "Si -1.490 -0.852 3.455", "Si 0.098 -2.497 2.942", "Si 1.222 -1.816 1.000", "Si 2.365 0.188 1.411", "Si 0.878 1.823 2.190", "Si -0.698 2.359 0.528", "Si -1.470 0.503 -0.688", "Si -2.654 -0.330 1.470", "Si -0.311 -1.538 -0.763", "O -0.755 1.066 -2.321", "O 1.874 1.154 -2.644", "O -0.738 -0.430 -4.511", "O 1.754 -0.465 -4.531", "H 0.738 0.709 5.175", "H -1.125 2.108 4.611", "H -2.306 -1.310 4.624", "H -0.559 -3.811 2.675", "H 1.069 -2.715 4.054", "H 2.215 -2.859 0.598", "H 3.021 0.658 0.154", "H 3.454 -0.036 2.406", "H 1.653 3.054 2.536", "H -1.847 3.020 1.215", "H -0.082 3.416 -0.334", "H -2.870 0.566 -1.214", "H -3.476 -1.569 1.214", "H -3.702 0.656 1.924", "H -1.299 -2.654 -0.670", "H 0.447 -1.773 -2.029", "H -1.107 1.926 -2.603", "H -0.844 0.108 -3.666", "H 2.318 0.812 -1.851", "H 0.890 1.169 -2.432", "H -1.132 -1.297 -4.328", "H 0.695 -0.518 -4.606", "H 1.913 0.220 -3.731", "H 2.101 -0.070 -5.350"], "saddle 2": ["Si -0.266 -3.562 -0.967", "Si 0.036 -1.645 -2.283", "Si 2.329 -1.269 -2.590", "Si 3.283 -0.865 -0.491", "Si 3.109 -2.867 0.710", "Si 0.835 -3.292 1.086", "Si -0.149 -1.525 2.289", "Si -0.574 0.452 1.081", "Si -0.982 0.194 -1.227", "Si 2.029 0.804 0.605", "O -0.492 2.039 1.824", "O -1.359 4.318 -1.396", "O -4.093 2.057 0.861", "O -2.169 3.765 0.994", "H -1.721 -3.793 -0.734", "H 0.262 -4.762 -1.678", "H -0.622 -1.859 -3.609", "H 2.955 -2.441 -3.268", "H 2.515 -0.093 -3.489", "H 4.731 -0.529 -0.671", "H 3.733 -4.007 -0.023", "H 3.806 -2.757 2.024", "H 0.685 -4.548 1.883", "H 0.759 -1.211 3.435", "H -1.401 -2.064 2.910", "H -2.087 0.490 1.460", "H -0.523 1.426 -1.946", "H -2.449 0.101 -1.512", "H 2.305 2.035 -0.229", "H 2.844 1.084 1.847", "H 0.396 2.431 1.884", "H -1.459 3.108 1.363", "H -2.055 4.678 -1.971", "H -4.740 2.105 1.584", "H -3.495 1.313 1.102", "H -1.880 4.000 0.042", "H -1.081 3.491 -1.826", "H -3.017 3.199 0.926"], "intermediate 2": ["Si -3.723 -0.773 0.327", "Si -1.854 -1.763 -0.688", "Si -0.199 -2.272 0.908", "Si 0.295 -0.680 2.570", "Si -1.709 0.302 3.290", "Si -3.000 1.118 1.510", "Si -1.925 2.656 0.089", "Si -0.565 1.816 -1.651", "Si -1.286 -0.285 -2.420", "Si 1.705 1.040 1.785", "O 2.268 -2.132 -2.437", "O 4.657 0.460 -0.327", "O 1.055 1.749 -1.223", "O 2.940 0.350 -2.241", "H -4.724 -0.415 -0.717", "H -4.380 -1.715 1.277", "H -2.267 -3.052 -1.324", "H -0.665 -3.542 1.542", "H 1.053 -2.635 0.174", "H 0.766 -1.516 3.726", "H -1.410 1.419 4.233", "H -2.583 -0.656 4.032", "H -4.192 1.829 2.065", "H -3.021 3.395 -0.609", "H -1.167 3.660 0.887", "H -0.649 2.787 -2.779", "H -0.257 -0.865 -3.328", "H -2.524 -0.079 -3.229", "H 1.820 1.835 3.071", "H 3.027 0.280 1.891", "H 2.637 -0.623 -2.326", "H 1.892 -2.437 -1.594", "H 5.250 -0.307 -0.282", "H 4.119 0.417 0.490", "H 1.256 1.616 -0.213", "H 2.150 0.906 -1.891", "H 1.556 -2.261 -3.086", "H 3.654 0.376 -1.506"], "saddle 3": ["Si -3.613 -0.873 0.649", "Si -1.668 -1.975 -0.058", "Si -0.119 -2.157 1.701", "Si 0.311 -0.205 2.940", "Si -1.716 0.883 3.394", "Si -3.015 1.239 1.474", "Si -1.984 2.521 -0.206", "Si -0.454 1.453 -1.661", "Si -0.913 -0.841 -1.968", "Si 1.760 1.260 1.797", "O 2.407 -0.607 -4.385", "O 3.547 -1.287 -0.236", "O 1.113 1.688 -1.169", "O 3.057 0.471 -2.101", "H -4.562 -0.750 -0.495", "H -4.300 -1.648 1.721", "H -2.022 -3.364 -0.481", "H -0.652 -3.218 2.607", "H 1.157 -2.695 1.140", "H 0.818 -0.696 4.263", "H -1.444 2.194 4.053", "H -2.557 0.094 4.342", "H -4.254 1.972 1.875", "H -3.093 3.029 -1.068", "H -1.329 3.715 0.402", "H -0.622 2.115 -2.989", "H 0.299 -1.515 -2.517", "H -1.990 -0.974 -2.994", "H 1.942 2.368 2.808", "H 3.076 0.515 1.951", "H 2.816 0.024 -2.978", "H 3.147 -1.037 -4.843", "H 2.849 -1.959 -0.162", "H 3.483 -0.777 0.593", "H 1.331 1.590 0.015", "H 2.202 1.009 -1.742", "H 1.748 -1.310 -4.256", "H 3.247 -0.252 -1.415"], "the products' complex": ["Si 1.854 -3.449 0.016", "Si -0.281 -3.084 0.919", "Si -0.272 -1.193 2.320", "Si 1.490 0.324 1.970", "Si 2.608 0.342 -0.097", "Si 2.482 -1.648 -1.350", "Si 0.889 -1.314 -3.038", "Si -1.127 -0.790 -1.950", "Si -1.836 -2.700 -0.793", "Si 0.721 2.488 2.442", "O -0.860 0.379 -0.788", "O -0.281 2.822 -1.644", "O -2.456 3.918 -0.396", "O -3.030 1.412 0.575", "H 1.856 -4.709 -0.779", "H 2.840 -3.608 1.121", "H -0.689 -4.274 1.722", "H -0.150 -1.653 3.734", "H -1.578 -0.491 2.211", "H 2.528 -0.019 2.988", "H 4.040 0.621 0.210", "H 2.123 1.477 -0.928", "H 3.822 -1.924 -1.946", "H 0.709 -2.542 -3.862", "H 1.341 -0.214 -3.936", "H -2.156 -0.321 -2.924", "H -3.193 -2.517 -0.205", "H -1.888 -3.848 -1.741", "H 0.158 2.563 3.818", "H 1.823 3.483 2.336", "H -2.255 0.959 0.166", "H -0.569 1.283 -1.106", "H -0.345 2.869 1.483", "H -1.006 3.327 -1.195", "H -2.229 4.518 0.331", "H -2.717 3.070 0.043", "H 0.544 3.148 -1.254", "H -2.910 1.291 1.529"]}, "run_times": ["search by a learned potential (OrbMol-v2) plus a model of solvation (38 atoms): 830 s on 32 vCPUs (AMD EPYC).", "convergence of saddles, with the descents to their ends, by B3LYP-D4 in C-PCM water, in PySCF, 5 runs (38 atoms): 1,186 to 5,932 s each on 16 vCPUs (AMD EPYC).", "relaxation of the lowest candidates by B3LYP-D4 in C-PCM water, in PySCF, 6 runs (26 to 38 atoms): 52 to 1,270 s each on 16 vCPUs (AMD EPYC, Intel Xeon).", "vibrations by B3LYP-D4 in C-PCM water, in PySCF, 16 runs (26 to 38 atoms): 543 to 1,657 s each on 32 vCPUs (AMD EPYC, Intel Xeon).", "def2-TZVPD single points in PySCF, in four functionals in SMD water, and in ωB97M-V also in C-PCM and a vacuum, 10 runs (29 to 38 atoms): 528 to 2,419 s each on 8 vCPUs (AMD EPYC, Intel Xeon).", "search by a learned potential (OrbMol-v2) plus a model of solvation, 3 runs (12 to 29 atoms): 37 to 287 s each on 16 vCPUs (AMD EPYC).", "relaxation of the lowest candidates by B3LYP-D4 in C-PCM water, in PySCF, 2 runs (3 to 12 atoms): 17 to 133 s each on 4 vCPUs (AMD EPYC).", "vibrations by B3LYP-D4 in C-PCM water, in PySCF, 2 runs (3 to 12 atoms): 7 to 235 s each on 4 vCPUs (AMD EPYC, Intel Xeon).", "search by a learned potential (OrbMol-v2) plus a model of solvation (3 atoms): 10 s on 4 vCPUs (AMD EPYC).", "def2-TZVPD single points in PySCF, in four functionals in SMD water, and in ωB97M-V also in C-PCM and a vacuum, 3 runs (3 to 26 atoms): 18 to 874 s each on 4 vCPUs (AMD EPYC)."]}